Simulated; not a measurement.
{"formula": "LaCr(AsO4)2", "space_group": "P-3m1", "property": "Bader charges", "method": {"name": "r²SCAN+U (U = 1 eV on Cr), with Bader's analysis of the density", "program": "our DFT code", "known_error": "In our tests on over 100 crystals, our DFT code's and VASP's mean charges of an element differed by 0.01 e in the median, and by about 0.3 e at most, in perchlorates, where our DFT code's match a calculation with all the electrons."}, "notes": ["A Bader charge is not an oxidation state: in a salt it's usually smaller, and in an alloy it also counts how the atoms share the space.", "Our own script averages the atoms' charges, and gives any maximum of the density on a bond between two like atoms of a non-metal or metalloid to those atoms.", "The remaining notes are on the crystal's structure and ground state.", "In our tests on oxides, the gap in r²SCAN with a U missed measured ones by 0.5 eV on average, and was about as often too wide as too narrow.", "r²SCAN+U can choose the wrong magnetic order, or give one to a crystal that really has none."], "structure": {"cell": {"a": 5.335, "c": 6.779}, "sites": [["La", "1a", 0, 0, 0], ["Cr", "1b", 0, 0, 0.5], ["As", "2d", "1/3", "2/3", 0.2378], ["O", "2d", "1/3", "2/3", 0.9915], ["O", "6i", 0.1593, 0.8407, 0.3086]], "relaxed_in": "r²SCAN+U (U = 1 eV on Cr)", "starting_structure": "a calculated one from the Alexandria database"}, "values": {"mean_charges_e": {"La": 2.29, "Cr": 2.0, "As": 2.89, "O": -1.26}, "mean_basin_volumes_Å3": {"La": 18.8, "Cr": 7.8, "As": 7.5, "O": 15.3}}, "ground_state": {"method": "r²SCAN+U", "program": "our DFT code", "energy_above_hull_meV_per_atom": 90, "magnetic_order": "antiferromagnetic"}, "run_times": {"this_property": ["Our DFT code, r²SCAN+U single point with Bader charges (24 atoms, 144 k-points, spin-polarised): 29 s on 16 vCPUs (AMD EPYC)."]}}